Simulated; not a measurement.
{"formula": "LaYPd4Sn2", "space_group": "R-3m", "property": "Mössbauer parameters", "of": {"nucleus": "119Sn"}, "method": {"name": "r²SCAN", "program": "dft", "known_error": "In our tests its isomer shifts missed 27 measured ones by 0.12 mm/s on average, and its splittings were typically a quarter off, and too large for tin(II)."}, "notes": ["The parameters are for atoms at rest. Velocities are for the γ ray of 23.87 keV. The splitting has the sign of eQVzz, for the excited level's tabulated quadrupole moment Q of −132 mb (Stone, IAEA, INDC(NDS)-0833, 2021).", "The isomer shift is against CaSnO₃ or SnO₂, from the density at the nucleus by a straight line that is fitted to the measured shifts of 27 sites. How well it ranks similar crystals hasn't been tested.", "Spin–orbit coupling is left out, which can move the gradients at and beside Sn. In our tests it moved some heavy elements' by next to nothing, and Bi's in Bi₂Se₃ by over half."], "structure": {"cell": {"a": 4.654, "c": 26.85}, "sites": [["La", "3a", 0, 0, 0], ["Y", "3b", 0, 0, 0.5], ["Pd", "6c", 0, 0, 0.1156], ["Pd", "6c", 0, 0, 0.3957], ["Sn", "6c", 0, 0, 0.2444]], "relaxed_in": "r²SCAN", "starting_structure": "a guess, made by putting other elements into another crystal's structure, and relaxing or resizing it with learned potentials"}, "values": {"sites": {"Sn": {"isomer_shift_mm_per_s": 1.62, "quadrupole_splitting_mm_per_s": -1.04, "Vzz_1e21_V_per_m2": 12.6, "asymmetry": 0, "Vzz_axis": "along c"}}}, "ground_state": {"method": "r²SCAN", "program": "dft", "energy_above_hull_meV_per_atom": 43, "magnetic_order": "none"}, "notes_on_the_results": {"notes": ["By Löwdin's projections, Sn's valence shell holds 1.35 s and 2.99 p electrons, of which the p orbital along the axis of Vzz holds 0.96 electrons, and the two across it 1.01 each on average. These counts move charge from anions to cations, so they compare only between sites with like neighbours, and to about 0.03 electron. In our tests an imbalance of under 0.2 electron followed the gradient poorly. In a few test crystals an s electron was worth about +3.6 mm/s of shift, and a p electron −0.4."]}, "run_times": {"this_property": ["r²SCAN single point with electric field gradients, 2 runs (8 atoms): 10 s (1,323 k-points) and 12 s (2,700 k-points) on 16 vCPUs (AMD EPYC).", "r²SCAN single point (8 atoms, 578 k-points): 39 s on 4 vCPUs (Intel Xeon).", "Together these used 8.5 vCPU-minutes."]}}